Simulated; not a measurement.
{"formula": "BaCa2Ge3O9", "space_group": "P-1", "property": "electric field gradients and quadrupole couplings", "method": {"name": "r²SCAN", "program": "dft", "known_error": "In our tests on 74 crystals, 83 quadrupole couplings of various elements lay typically 10% from the measured ones, and within 25% four times in five, though small ones can be far off."}, "notes": ["The gradients are for atoms at rest. Vzz is the tensor's principal value of largest size. A coupling is the size of eQVzz/h, for the isotope's tabulated quadrupole moment Q (Stone, IAEA, INDC(NDS)-0833, 2021). A site's number counts its element's sites in the structure's order.", "The remaining notes are on the crystal's structure and ground state.", "The gap in r²SCAN is typically 20 to 30% too narrow, by our tests."], "caution": "Some of these results are doubtful; see the notes after them.", "values": {"sites": {"Ba": {"Vzz_1e21_V_per_m2": -15.1, "asymmetry": 0.68, "isotope": "137Ba", "quadrupole_coupling_size_MHz": 86.3, "highest_NQR_line_MHz": 46.4}, "Ca1": {"Vzz_1e21_V_per_m2": -2.41, "asymmetry": 0.86, "isotope": "43Ca", "quadrupole_coupling_size_MHz": 2.38, "highest_NQR_line_MHz": 0.47}, "Ca2": {"Vzz_1e21_V_per_m2": -3.53, "asymmetry": 0.87, "isotope": "43Ca", "quadrupole_coupling_size_MHz": 3.48, "highest_NQR_line_MHz": 0.685}, "Ge1": {"Vzz_1e21_V_per_m2": -11.8, "asymmetry": 0.86, "isotope": "73Ge", "quadrupole_coupling_size_MHz": 56.0, "highest_NQR_line_MHz": 8.75}, "Ge2": {"Vzz_1e21_V_per_m2": 10.0, "asymmetry": 0.94, "isotope": "73Ge", "quadrupole_coupling_size_MHz": 47.4, "highest_NQR_line_MHz": 7.3}, "Ge3": {"Vzz_1e21_V_per_m2": 10.2, "asymmetry": 0.69, "isotope": "73Ge", "quadrupole_coupling_size_MHz": 48.2, "highest_NQR_line_MHz": 7.71}, "O1": {"Vzz_1e21_V_per_m2": 9.61, "asymmetry": 0.2, "Vzz_axis": "towards a neighbouring Ge", "isotope": "17O", "quadrupole_coupling_size_MHz": 5.95, "highest_NQR_line_MHz": 1.77}, "O2": {"Vzz_1e21_V_per_m2": 9.28, "asymmetry": 0.79, "Vzz_axis": "at 28° to its shortest bond (to Ge)", "isotope": "17O", "quadrupole_coupling_size_MHz": 5.75, "highest_NQR_line_MHz": 1.57}, "O3": {"Vzz_1e21_V_per_m2": 9.43, "asymmetry": 0.06, "Vzz_axis": "towards a neighbouring Ge", "isotope": "17O", "quadrupole_coupling_size_MHz": 5.83, "highest_NQR_line_MHz": 1.75}, "O4": {"Vzz_1e21_V_per_m2": 9.32, "asymmetry": 0.12, "Vzz_axis": "towards a neighbouring Ge", "isotope": "17O", "quadrupole_coupling_size_MHz": 5.77, "highest_NQR_line_MHz": 1.73}, "O5": {"Vzz_1e21_V_per_m2": 9.26, "asymmetry": 0.13, "Vzz_axis": "towards a neighbouring Ge", "isotope": "17O", "quadrupole_coupling_size_MHz": 5.73, "highest_NQR_line_MHz": 1.71}, "O6": {"Vzz_1e21_V_per_m2": 9.58, "asymmetry": 0.09, "Vzz_axis": "towards a neighbouring Ge", "isotope": "17O", "quadrupole_coupling_size_MHz": 5.93, "highest_NQR_line_MHz": 1.78}, "O7": {"Vzz_1e21_V_per_m2": 9.36, "asymmetry": 1.0, "isotope": "17O", "quadrupole_coupling_size_MHz": 5.79, "highest_NQR_line_MHz": 1.53}, "O8": {"Vzz_1e21_V_per_m2": 9.69, "asymmetry": 0.07, "Vzz_axis": "towards a neighbouring Ge", "isotope": "17O", "quadrupole_coupling_size_MHz": 6.0, "highest_NQR_line_MHz": 1.8}, "O9": {"Vzz_1e21_V_per_m2": 9.02, "asymmetry": 0.85, "Vzz_axis": "at 30° to its shortest bond (to Ge)", "isotope": "17O", "quadrupole_coupling_size_MHz": 5.58, "highest_NQR_line_MHz": 1.51}}}, "structure": {"cell": {"a": 6.88, "b": 6.931, "c": 9.813, "alpha": 87.72, "beta": 69.62, "gamma": 78.17}, "sites": [["Ba", "2i", 0.1725, 0.4528, 0.1478], ["Ca", "2i", 0.2175, 0.9437, 0.8264], ["Ca", "2i", 0.2884, 0.2105, 0.4818], ["Ge", "2i", 0.2163, 0.736, 0.4865], ["Ge", "2i", 0.2977, 0.944, 0.1855], ["Ge", "2i", 0.3759, 0.4141, 0.7723], ["O", "2i", 0.0018, 0.6535, 0.599], ["O", "2i", 0.1223, 0.865, 0.3514], ["O", "2i", 0.1533, 0.0242, 0.0751], ["O", "2i", 0.208, 0.6139, 0.8775], ["O", "2i", 0.2344, 0.2644, 0.7273], ["O", "2i", 0.3386, 0.8766, 0.5592], ["O", "2i", 0.4082, 0.5266, 0.3786], ["O", "2i", 0.4196, 0.1157, 0.2275], ["O", "2i", 0.4823, 0.714, 0.1142]], "relaxed_in": "r²SCAN", "starting_structure": "a guess, made by putting other elements into another crystal's structure, and relaxing or resizing it with learned potentials"}, "ground_state": {"method": "r²SCAN", "program": "dft", "energy_above_hull_meV_per_atom": 0, "magnetic_order": "none"}, "notes_on_the_results": {"notes": ["By Löwdin's projections, O1's p orbital along the axis of Vzz holds 1.53 electrons, and the two across it 1.77 each on average; O6's p orbital along the axis of Vzz holds 1.53 electrons, and the two across it 1.77 each on average; O8's p orbital along the axis of Vzz holds 1.53 electrons, and the two across it 1.76 each on average. These counts move charge from anions to cations, so they compare only between sites with like neighbours, and to about 0.03 electron. In our tests such counts followed large changes of a gradient, but not always those of about 10%.", "Where the asymmetry is near 1, Vzz's sign and axis say little."]}, "run_times": {"this_property": ["r²SCAN single point with electric field gradients (30 atoms, 112 k-points): 26 s on 16 vCPUs (AMD EPYC).", "r²SCAN single point (30 atoms, 112 k-points): 37 s on 16 vCPUs (AMD EPYC).", "Together these used 17 vCPU-minutes."]}}